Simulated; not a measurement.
{"formula": "C8H11N7O5", "space_group": "P-1", "property": "Bader charges", "method": {"name": "r²SCAN+rVV10, with Bader's analysis of the density", "program": "our DFT code", "known_error": "In our tests on over 100 crystals, our DFT code's and VASP's mean charges of an element differed by 0.01 e in the median, and by about 0.3 e at most, in perchlorates, where our DFT code's match a calculation with all the electrons."}, "notes": ["Sites are numbered by element in the order of the structure's list, and are given only where an element's atoms differ by 0.05 e or more.", "A Bader charge is not an oxidation state: in a salt it's usually smaller, and in an alloy it also counts how the atoms share the space.", "Our own script averages the atoms' charges, and gives any maximum of the density on a bond between two like atoms of a non-metal or metalloid to those atoms.", "The remaining notes are on the crystal's structure and ground state.", "In a crystal of molecules, the gap in r²SCAN+rVV10 was typically 35 to 45% narrower than by G₀W₀ in our tests."], "structure": {"cell": {"a": 6.444, "b": 9.093, "c": 10.234, "alpha": 94.89, "beta": 96.14, "gamma": 107.74}, "sites": [["C", "2i", 0.0154, 0.3337, 0.2792], ["C", "2i", 0.0557, 0.7851, 0.9253], ["C", "2i", 0.1282, 0.8114, 0.7212], ["C", "2i", 0.1543, 0.9212, 0.3438], ["C", "2i", 0.2235, 0.477, 0.1091], ["C", "2i", 0.3079, 0.0423, 0.8946], ["C", "2i", 0.3651, 0.1314, 0.4228], ["C", "2i", 0.4546, 0.4774, 0.1596], ["H", "2i", 0.0563, 0.8096, 0.0304], ["H", "2i", 0.0916, 0.4266, 0.3587], ["H", "2i", 0.1969, 0.8716, 0.6418], ["H", "2i", 0.1971, 0.4654, 0.0013], ["H", "2i", 0.1996, 0.5851, 0.1482], ["H", "2i", 0.238, 0.1221, 0.8465], ["H", "2i", 0.3117, 0.0643, 1.0009], ["H", "2i", 0.4734, 0.0597, 0.8701], ["H", "2i", 0.4316, 0.4204, 0.8717], ["H", "2i", 0.4671, 0.2696, 0.1735], ["H", "2i", 0.4803, 0.4904, 0.2679], ["O", "2i", 0.0389, 0.2959, 0.5718], ["O", "2i", 0.0508, 0.3036, 0.7852], ["O", "2i", 0.3902, 0.6233, 0.5293], ["O", "2i", 0.4978, 0.3423, 0.1072], ["O", "2i", 0.5165, 0.2427, 0.6335], ["N", "2i", 0.0111, 0.7634, 0.3286], ["N", "2i", 0.0577, 0.3475, 0.1511], ["N", "2i", 0.1708, 0.8827, 0.8494], ["N", "2i", 0.2177, 0.9928, 0.2386], ["N", "2i", 0.2417, 1.0016, 0.4619], ["N", "2i", 0.3568, 0.1322, 0.2911], ["N", "2i", 0.506, 0.26, 0.5153]], "relaxed_in": "r²SCAN+rVV10", "starting_structure": "a measured one from the Crystallography Open Database"}, "values": {"mean_charges_e": {"C": 0.74, "H": 0.15, "O": -0.62, "N": -0.64}, "charges_of_unlike_sites_e": {"C1": 0.41, "C2": 1.07, "C3": 0.4, "C4": 1.42, "C5": 0.33, "C6": 0.32, "C7": 1.43, "C8": 0.54, "H1": 0.21, "H2": 0.17, "H3": 0.18, "H4": 0.08, "H5": 0.08, "H6": 0.08, "H7": 0.09, "H8": 0.08, "H9": 0.05, "H10": 0.61, "H11": 0.06, "O1": -0.46, "O2": -0.51, "O3": -0.45, "O4": -1.19, "O5": -0.49, "N1": 0.34, "N2": -1.34, "N3": -1.35, "N4": -0.65, "N5": -1.22, "N6": -0.66, "N7": 0.35}, "mean_basin_volumes_Å3": {"C": 8.2, "H": 5.2, "O": 16.2, "N": 11.0}}, "ground_state": {"method": "r²SCAN+rVV10", "program": "our DFT code", "energy_above_hull_meV_per_atom": 433, "magnetic_order": "none"}, "notes_on_the_results": {"notes": ["The remaining notes are on the crystal's structure and ground state.", "Its volume ends 9% smaller than in the measured structure from which it began. The calculation leaves out thermal and zero-point expansion."]}, "run_times": {"this_property": ["Our DFT code, r²SCAN+rVV10 single point with Bader charges (62 atoms, 72 k-points): 97 s on 16 vCPUs (Intel Xeon)."]}}